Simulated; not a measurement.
{"formula": "Li2BeBr4", "space_group": "I-42m", "property": "electric field gradients and quadrupole couplings", "method": {"name": "r²SCAN+rVV10", "program": "dft", "known_error": "In our tests on 74 crystals, 83 quadrupole couplings of various elements lay typically 10% from the measured ones, and within 25% four times in five, though small ones can be far off."}, "notes": ["The gradients are for atoms at rest. Vzz is the tensor's principal value of largest size. A coupling is the size of eQVzz/h, for the isotope's tabulated quadrupole moment Q (Stone, IAEA, INDC(NDS)-0833, 2021).", "The remaining notes are on the crystal's structure and ground state.", "The gap of a halide in r²SCAN+rVV10 is typically 25 to 35% too narrow, by our tests."], "caution": "The crystal's structure or ground state is in some doubt; see the notes after the results.", "values": {"sites": {"Li": {"Vzz_1e21_V_per_m2": 0.049, "asymmetry": 0.76, "isotope": "7Li", "quadrupole_coupling_size_MHz": 0.047, "highest_NQR_line_MHz": 0.026}, "Be": {"Vzz_1e21_V_per_m2": 0.025, "asymmetry": 0.0, "isotope": "9Be", "quadrupole_coupling_size_MHz": 0.032, "highest_NQR_line_MHz": 0.016}, "Br": {"Vzz_1e21_V_per_m2": 15.1, "asymmetry": 0.56, "Vzz_axis": "towards a neighbouring Be", "isotope": "79Br", "quadrupole_coupling_size_MHz": 113, "highest_NQR_line_MHz": 59.1}}}, "structure": {"cell": {"a": 6.202, "c": 9.351}, "sites": [["Li", "4c", 0, 0.5, 0], ["Be", "2a", 0, 0, 0], ["Br", "8i", 0.2093, 0.2093, 0.1297]], "relaxed_in": "r²SCAN+rVV10", "starting_structure": "a calculated one from the Alexandria database"}, "ground_state": {"method": "r²SCAN+rVV10", "program": "dft", "energy_above_hull_meV_per_atom": 33, "magnetic_order": "none"}, "notes_on_the_results": {"notes": ["By Löwdin's projections, Br's p orbital along the axis of Vzz holds 1.68 electrons, and the two across it 1.90 each on average. These counts move charge from anions to cations, so they compare only between sites with like neighbours, and to about 0.03 electron. In our tests such counts followed large changes of a gradient, but not always those of about 10%.", "The remaining notes are on the crystal's structure and ground state.", "The crystal's relaxation moved far from the starting structure.", "The crystal lies 33 meV per atom above another structure of this formula, one built by analogy in space group Pnma."]}, "run_times": {"this_property": ["r²SCAN+rVV10 single point with electric field gradients (7 atoms, 200 k-points): 11 s on 4 vCPUs (Intel Xeon).", "r²SCAN+rVV10 single point (7 atoms, 200 k-points): 13 s on 4 vCPUs (Intel Xeon).", "Together these used 96 vCPU-seconds."]}}